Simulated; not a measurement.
{"formula": "C8H16HgMnN12S8", "space_group": "I-4", "property": "band gap and magnetic moments under pressure", "method": {"name": "r²SCAN+rVV10, from cells of slightly less and more volume with the shape and atoms relaxed, at 0 K", "program": "dft", "known_error": "In our tests of r²SCAN on nine mostly stiff crystals without moments, the gap's dE/d ln V was on average 1.0 eV from the measured one and its dE/dP 7 meV per GPa, though a soft crystal's error per GPa can be many times that, and those tests say nothing of a magnet's slopes."}, "notes": ["Its molecules, chains or layers are only weakly bound to one another, so the modulus, and any slope per GPa, is rough.", "The slopes leave out spin–orbit coupling, which can change them.", "The remaining notes are on the crystal's structure and ground state.", "Without a U, the gap in r²SCAN+rVV10 of a compound with moments on an open d shell can be several times too narrow.", "r²SCAN+rVV10 can choose the wrong magnetic order, or give one to a crystal that really has none."], "caution": "Some of these results are doubtful; see the notes after them.", "structure": {"cell": {"a": 17.358, "c": 3.995}, "sites": [["Hg", "2a", 0, 0, 0], ["Mn", "2c", 0, 0.5, 0.25], ["C", "8g", 0.0468, 0.1974, 0.1947], ["C", "8g", 0.0992, 0.6289, 0.8678], ["N", "8g", 0.0275, 0.27, 0.2544], ["N", "8g", 0.0647, 0.5791, 1.0011], ["N", "8g", 0.1125, 0.1822, 0.041], ["H", "8g", 0.0237, 0.7179, 0.3643], ["H", "8g", 0.0626, 0.3142, 0.1908], ["H", "8g", 0.1279, 0.1272, -0.0133], ["H", "8g", 0.1456, 0.2261, -0.0472], ["S", "8g", 0.0148, 0.8732, 0.3417], ["S", "8g", 0.1458, 0.6983, 0.6894]], "relaxed_in": "r²SCAN+rVV10", "starting_structure": "a measured one from the Crystallography Open Database"}, "values": {"gap_slope_with_pressure_meV_per_GPa": -21.2, "gap_slope_with_log_volume_eV": 0.27, "least_direct_gap_slope_with_log_volume_eV": 0.23, "log_moment_slope_with_log_volume": 0.03, "hydrostatic_bulk_modulus_GPa": 12.5}, "ground_state": {"method": "r²SCAN+rVV10", "program": "dft", "energy_above_hull_meV_per_atom": 87, "band_gap_eV": 2.65, "band_gap_with_spin_orbit_eV": 2.66, "magnetic_order": "ferromagnetic", "kind_of_order_is_decided_in_this_method": false}, "notes_on_the_results": {"notes": ["With 2% less and more volume (steps of 0.02 in ln V), and the shape and atoms relaxed, in the same magnetic order, the pressure changes by +0.27 and −0.23 GPa, which is a bulk modulus of 12.5 GPa. Each 1% of volume changes a by 0.12% and c by 0.76%.", "The r²SCAN+rVV10 gap changes by −7 meV when squeezed and by +4 meV when stretched, so dE/d ln V is 0.27 eV and dE/dP is −21.2 meV per GPa.", "The least direct gap changes by −6 meV when squeezed and by +3 meV when stretched, so its dE/d ln V is 0.23 eV and its dE/dP is −18.3 meV per GPa. The two sides differ, so that slope is rough.", "The integral of the spin density's size, which is 0.11 μB per atom, changes by −0.07% when squeezed and by +0.07% when stretched, so d ln m/d ln V is 0.03. The net moment doesn't change.", "Its elastic constants didn't settle whether the structure is mechanically stable, and these results are for it with its symmetry kept.", "A slope of under 1 eV in the volume is within the method's error, so even its sign is unsure.", "The remaining notes are on the crystal's structure and ground state.", "Its volume ends 5% smaller than in the measured structure from which it began. The calculation leaves out thermal and zero-point expansion.", "The magnetic order is undecided, since the lowest states are too close to rank with confidence."]}, "run_times": {"this_property": ["r²SCAN+rVV10 relaxation in a fixed cell, 5 runs (46 atoms, 80 k-points, spin-polarised): from 69 s (1 step) to 4.5 min (8 steps) on 16 vCPUs, summing to 10 min.", "r²SCAN+rVV10 single point with band energies, 3 runs (46 atoms, 80 k-points, bands at 17 k-points, spin-polarised): 59 to 91 s each on 16 vCPUs, summing to 3.7 min.", "Together these used 3.8 vCPU-hours."]}}